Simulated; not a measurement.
{"formula": "CaMnIn4O8", "space_group": "R3m", "property": "plasma frequency and Fermi velocity", "method": {"name": "r²SCAN+U (U = 1.7 eV on Mn)", "program": "The DFT code and BoltzTraP2 26.3.1", "known_error": "In our tests on 28 metals, its plasma frequencies missed the measured ones by 13% in the median and were mostly too high, most of all in the magnets Fe and FeSn, at 1.7 and 2.6 times the measured."}, "notes": ["BoltzTraP2 interpolated the bands from 8150 irreducible k-points. The sums over the Fermi surface are at 300 K, without spin–orbit coupling, averaged over magnetic domains. The plasma frequency is Drude's, unscreened. All electrons are taken to have one mean free path λ, which isn't calculated. Correlations that make electrons heavier are left out.", "These figures depend on the U, and this method can leave a real Mott insulator metallic.", "These are the figures of the magnetic order that is given, and can change much with that order.", "The remaining notes are on the crystal's structure and ground state.", "r²SCAN+U can choose the wrong magnetic order, or give one to a crystal that really has none."], "caution": "Some of these results are doubtful; see the notes after them.", "structure": {"cell": {"a": 6.502, "c": 15.73}, "sites": [["Ca", "3a", 0, 0, 0], ["Mn", "3a", 0, 0, 0.3752], ["In", "3a", 0, 0, 0.7572], ["In", "9b", 0.164, 0.836, 0.2121], ["O", "3a", 0, 0, 0.1397], ["O", "3a", 0, 0, 0.6216], ["O", "9b", 0.1558, 0.8442, 0.4662], ["O", "9b", 0.1845, 0.8155, 0.9555]], "relaxed_in": "r²SCAN+U (U = 1.7 eV on Mn)", "starting_structure": "a calculated one from the Alexandria database"}, "values": {"plasma_frequency_eV": 0.58, "rms_fermi_velocity_1e5_m_per_s": 2.02, "resistivity_times_mean_free_path_1e-16_ohm_m2": 457, "lowest_plasma_frequency_eV": 0.56, "highest_plasma_frequency_eV": 0.61, "resistivity_times_mean_free_path_along_best_axis_1e-16_ohm_m2": 381, "resistivity_times_mean_free_path_along_worst_axis_1e-16_ohm_m2": 508}, "ground_state": {"method": "r²SCAN+U", "program": "dft", "energy_above_hull_meV_per_atom": 54, "magnetic_order": "antiferromagnetic", "kind_of_order_is_decided_in_this_method": false}, "notes_on_the_results": {"notes": ["The plasma frequency is 0.56 eV in the ab plane and 0.61 along c, with a root mean square of 0.58. On their own k-mesh, these sums have 0.043 states per eV and atom at the Fermi level.", "The resistivity times λ is 508 × 10⁻¹⁶ Ω m² in the ab plane and 381 along c, with a harmonic mean of 457.", "In this method it has few carriers, whose number rests on a slight overlap of the bands, so these figures are only rough.", "The remaining notes are on the crystal's structure and ground state.", "The magnetic order is undecided, since the lowest states are too close to rank with confidence.", "The crystal comes out as a metal with its U, which suits insulators: a U favours moments, and an order of charges or orbitals that would open a gap can be missed."]}, "run_times": {"this_property": ["r²SCAN+U single point with band energies, 33 runs (28 atoms, 256 k-points, spin-polarised): from 92 s (bands at 63 k-points) to 4.9 min (bands at 320 k-points) on 16 vCPUs (AMD EPYC), summing to 2.1 h.", "BoltzTraP2, band interpolation and Boltzmann transport, 5 runs (28 atoms, 6 bands): from 5 s (63 irreducible k-points) to 59 s (2,956 irreducible k-points) on 4 vCPUs (AMD EPYC), summing to 83 s.", "BoltzTraP2, band interpolation and Boltzmann transport (28 atoms, 6 bands, 8,150 irreducible k-points): 3.5 min on 32 vCPUs (AMD EPYC).", "Together these used 36 vCPU-hours."]}}